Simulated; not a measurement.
{"series": "Ga0.75Sc0.25N with n La on cation sites, in a cell of 48 formula units, stress-free", "what_changes": "the number n", "about": "These values are gathered from the members' own records, and the series may have further members that aren't given here. A pair of members is compared in the methods that have both. The methods disagree on it if two put it in opposite orders, each by more than any stated margin, and it's otherwise too close to tell if one is within that margin. Signs are counted likewise. A percentage is null where the mean size is within the margin. Agreement between methods doesn't show that they're right.", "quantities": [{"quantity": "the rock salt phase's energy over the wurtzite phase's, in meV per formula unit", "methods_and_checks": ["DFT, from structures that the learned potential PET-MAD proposed. Each semilocal functional has its own relaxations, and any other method is a single point on those of r²SCAN+rVV10. Rock salt's cations are always quasi-random. The nearest checks against measurements follow, for r²SCAN+rVV10. The dopant's share past which rock salt is lower than wurtzite, against where it first appears in films: 33% off on 4 values (mark 25%). This missed our marks. It's 49% against 35 to 40% in AlScN, 37% against 58% in ZnMgO, and 19% against 30% in AlCrN."], "members": [{"member": "n = 0 (Ga36Sc12N48)", "r²SCAN+rVV10": 472.4, "r²SCAN": 528.8, "PBEsol": 446.8, "LDA": 443.6, "HSE06": 536.8}, {"member": "n = 1 (Ga35Sc12LaN48)", "r²SCAN+rVV10": 485.1, "r²SCAN": 539.5, "PBEsol": 453.8, "LDA": 452.6, "HSE06": 548.1}, {"member": "n = 2 (Ga34Sc12La2N48)", "note": "Its own record lists a doubt. In r²SCAN, the rock salt phase distorted past our own limit of 0.40 Å rms.", "r²SCAN+rVV10": 482.1, "PBEsol": 447.0, "LDA": 445.7, "HSE06": 536.8}, {"member": "n = 4 (Ga32Sc12La4N48)", "note": "Its own record lists a doubt. In r²SCAN, the rock salt phase distorted past our own limit of 0.40 Å rms.", "r²SCAN+rVV10": 422.3, "PBEsol": 390.9, "LDA": 389.0, "HSE06": 477.3}, {"member": "n = 6 (Ga30Sc12La6N48)", "note": "No value, as the rock salt phase distorted past our own limit of 0.40 Å rms."}, {"member": "n = 8 (Ga28Sc12La8N48)", "note": "No value, as the rock salt phase distorted past our own limit of 0.40 Å rms."}], "agreement": {"margin": 2.0, "all methods": {"on_each_member's_sign": {"agree": 4, "disagree": 0}, "on_each_pair's_order": {"agree": 5, "disagree": 0, "too_close_to_tell": 1}}, "PBEsol against r²SCAN+rVV10": {"on_each_member's_sign": {"agree": 4, "disagree": 0}, "on_each_pair's_order": {"agree": 5, "disagree": 0, "too_close_to_tell": 1}, "mean_difference": -30.9, "mean_absolute_difference_as_percent_of_the_mean_size": 6.6, "mean_absolute_difference_in_changes_between_members_as_percent_of_their_mean_size": 14.4}, "LDA against r²SCAN+rVV10": {"on_each_member's_sign": {"agree": 4, "disagree": 0}, "on_each_pair's_order": {"agree": 6, "disagree": 0}, "mean_difference": -32.8, "mean_absolute_difference_as_percent_of_the_mean_size": 7.0, "mean_absolute_difference_in_changes_between_members_as_percent_of_their_mean_size": 11.9}, "HSE06 against r²SCAN+rVV10": {"on_each_member's_sign": {"agree": 4, "disagree": 0}, "on_each_pair's_order": {"agree": 5, "disagree": 0, "too_close_to_tell": 1}, "mean_difference": 59.3, "mean_absolute_difference_as_percent_of_the_mean_size": 12.7, "mean_absolute_difference_in_changes_between_members_as_percent_of_their_mean_size": 18.7}, "r²SCAN against r²SCAN+rVV10": {"on_each_member's_sign": {"agree": 2, "disagree": 0}, "on_each_pair's_order": {"agree": 1, "disagree": 0}, "mean_difference": 55.4, "mean_absolute_difference_as_percent_of_the_mean_size": 11.6, "mean_absolute_difference_in_changes_between_members_as_percent_of_their_mean_size": 15.7}}}, {"quantity": "the wurtzite phase's gap, in eV", "methods_and_checks": ["DFT, from structures that the learned potential PET-MAD proposed. Each semilocal functional has its own relaxations, and any other method is a single point on those of r²SCAN+rVV10. The gap counts a defect's level. The nearest checks against measurements follow. The HSE06 gap, against AlScN, AlBN, AlYN and ZnMgO films: 12% off on 13 values (mark 10%); the changes are 39% off; 7 of 8 go the right way. This missed our marks."], "members": [{"member": "n = 0 (Ga36Sc12N48)", "r²SCAN+rVV10": 2.83, "r²SCAN": 2.83, "PBEsol": 2.38, "LDA": 2.59, "HSE06": 3.66}, {"member": "n = 1 (Ga35Sc12LaN48)", "r²SCAN+rVV10": 2.72, "r²SCAN": 2.72, "PBEsol": 2.27, "LDA": 2.44, "HSE06": 3.56}, {"member": "n = 2 (Ga34Sc12La2N48)", "r²SCAN+rVV10": 2.52, "r²SCAN": 2.52, "PBEsol": 2.06, "LDA": 2.23, "HSE06": 3.39}, {"member": "n = 4 (Ga32Sc12La4N48)", "r²SCAN+rVV10": 2.22, "r²SCAN": 2.23, "PBEsol": 1.78, "LDA": 1.92, "HSE06": 3.08}, {"member": "n = 6 (Ga30Sc12La6N48)", "r²SCAN+rVV10": 2.08, "r²SCAN": 2.1, "PBEsol": 1.67, "LDA": 1.78, "HSE06": 2.92}, {"member": "n = 8 (Ga28Sc12La8N48)", "r²SCAN+rVV10": 1.93, "r²SCAN": 1.95, "PBEsol": 1.53, "LDA": 1.62, "HSE06": 2.75}], "agreement": {"margin": 0.03, "all methods": {"on_each_member's_sign": {"agree": 6, "disagree": 0}, "on_each_pair's_order": {"agree": 15, "disagree": 0}}, "r²SCAN against r²SCAN+rVV10": {"on_each_member's_sign": {"agree": 6, "disagree": 0}, "on_each_pair's_order": {"agree": 15, "disagree": 0}, "mean_difference": 0.00833, "mean_absolute_difference_as_percent_of_the_mean_size": 0.3, "mean_absolute_difference_in_changes_between_members_as_percent_of_their_mean_size": 2.5}, "PBEsol against r²SCAN+rVV10": {"on_each_member's_sign": {"agree": 6, "disagree": 0}, "on_each_pair's_order": {"agree": 15, "disagree": 0}, "mean_difference": -0.435, "mean_absolute_difference_as_percent_of_the_mean_size": 18.3, "mean_absolute_difference_in_changes_between_members_as_percent_of_their_mean_size": 6.4}, "LDA against r²SCAN+rVV10": {"on_each_member's_sign": {"agree": 6, "disagree": 0}, "on_each_pair's_order": {"agree": 15, "disagree": 0}, "mean_difference": -0.287, "mean_absolute_difference_as_percent_of_the_mean_size": 12.0, "mean_absolute_difference_in_changes_between_members_as_percent_of_their_mean_size": 6.2}, "HSE06 against r²SCAN+rVV10": {"on_each_member's_sign": {"agree": 6, "disagree": 0}, "on_each_pair's_order": {"agree": 15, "disagree": 0}, "mean_difference": 0.843, "mean_absolute_difference_as_percent_of_the_mean_size": 35.4, "mean_absolute_difference_in_changes_between_members_as_percent_of_their_mean_size": 5.1}}}, {"quantity": "the barrier to uniform reversal by the layered hexagonal structure, in meV per formula unit", "methods_and_checks": ["DFT, from structures that the learned potential PET-MAD proposed. Each semilocal functional has its own relaxations, and any other method is a single point on those of r²SCAN+rVV10. A barrier is its top over the starting state, so it leaves out the larger climb from any lower structure on the way. Barriers have no measured values. The nearest checks against measurements follow, for r²SCAN+rVV10. The steepest slope of a uniform reversal's energy against its polarisation, in stress-free cells, against alloy films' coercive fields: 4.0 times as large on 9 values (mark 50%). This missed our marks. In clamped AlScN it's 6 times. Films switch by nuclei and moving walls. That slope's relative changes, against those of coercive fields: the changes are 39% off; 12 of 14 go the right way. This met our marks."], "members": [{"member": "n = 0 (Ga36Sc12N48)", "r²SCAN+rVV10": 268.2, "r²SCAN": 278.8, "PBEsol": 248.3, "LDA": 252.1, "HSE06": 276.1}, {"member": "n = 1 (Ga35Sc12LaN48)", "r²SCAN+rVV10": 270.9, "r²SCAN": 280.9, "PBEsol": 248.0, "LDA": 252.6, "HSE06": 278.0}, {"member": "n = 2 (Ga34Sc12La2N48)", "r²SCAN+rVV10": 267.8, "r²SCAN": 276.9, "PBEsol": 241.6, "LDA": 247.1, "HSE06": 273.3}, {"member": "n = 4 (Ga32Sc12La4N48)", "r²SCAN+rVV10": 257.1, "r²SCAN": 264.6, "PBEsol": 230.2, "LDA": 236.6, "HSE06": 261.1}, {"member": "n = 6 (Ga30Sc12La6N48)", "r²SCAN+rVV10": 232.0, "r²SCAN": 238.5, "PBEsol": 204.9, "LDA": 210.1, "HSE06": 235.8}, {"member": "n = 8 (Ga28Sc12La8N48)", "r²SCAN+rVV10": 216.5, "r²SCAN": 221.8, "PBEsol": 189.7, "LDA": 194.7, "HSE06": 219.3}], "agreement": {"margin": 2.0, "all methods": {"on_each_member's_sign": {"agree": 6, "disagree": 0}, "on_each_pair's_order": {"agree": 13, "disagree": 0, "too_close_to_tell": 2}}, "r²SCAN against r²SCAN+rVV10": {"on_each_member's_sign": {"agree": 6, "disagree": 0}, "on_each_pair's_order": {"agree": 14, "disagree": 0, "too_close_to_tell": 1}, "mean_difference": 8.17, "mean_absolute_difference_as_percent_of_the_mean_size": 3.2, "mean_absolute_difference_in_changes_between_members_as_percent_of_their_mean_size": 9.9}, "PBEsol against r²SCAN+rVV10": {"on_each_member's_sign": {"agree": 6, "disagree": 0}, "on_each_pair's_order": {"agree": 13, "disagree": 0, "too_close_to_tell": 2}, "mean_difference": -25.0, "mean_absolute_difference_as_percent_of_the_mean_size": 9.9, "mean_absolute_difference_in_changes_between_members_as_percent_of_their_mean_size": 12.4}, "LDA against r²SCAN+rVV10": {"on_each_member's_sign": {"agree": 6, "disagree": 0}, "on_each_pair's_order": {"agree": 13, "disagree": 0, "too_close_to_tell": 2}, "mean_difference": -19.9, "mean_absolute_difference_as_percent_of_the_mean_size": 7.9, "mean_absolute_difference_in_changes_between_members_as_percent_of_their_mean_size": 10.1}, "HSE06 against r²SCAN+rVV10": {"on_each_member's_sign": {"agree": 6, "disagree": 0}, "on_each_pair's_order": {"agree": 13, "disagree": 0, "too_close_to_tell": 2}, "mean_difference": 5.18, "mean_absolute_difference_as_percent_of_the_mean_size": 2.1, "mean_absolute_difference_in_changes_between_members_as_percent_of_their_mean_size": 9.4}}}, {"quantity": "the barrier on the lowest free path found, in meV per formula unit", "methods_and_checks": ["DFT, from structures that the learned potential PET-MAD proposed. Each semilocal functional has its own relaxations, and any other method is a single point on those of r²SCAN+rVV10. A barrier is its top over the starting state, so it leaves out the larger climb from any lower structure on the way. On a free path the rows of atoms needn't reverse in step, so its barrier depends on the cell's size. The main method is r²SCAN+rVV10. The other methods have only the saddle that is highest in the main one. Barriers have no measured values. The nearest checks against measurements follow, for r²SCAN+rVV10. The steepest slope of a uniform reversal's energy against its polarisation, in stress-free cells, against alloy films' coercive fields: 4.0 times as large on 9 values (mark 50%). This missed our marks. In clamped AlScN it's 6 times. Films switch by nuclei and moving walls. That slope's relative changes, against those of coercive fields: the changes are 39% off; 12 of 14 go the right way. This met our marks."], "members": [{"member": "n = 0 (Ga36Sc12N48)", "r²SCAN+rVV10": 95.4, "r²SCAN": 90.7, "PBEsol": 88.7, "LDA": 94.4, "HSE06": 88.1}, {"member": "n = 1 (Ga35Sc12LaN48)", "r²SCAN+rVV10": 96.2, "r²SCAN": 90.8, "PBEsol": 89.2, "LDA": 94.8, "HSE06": 87.7}, {"member": "n = 2 (Ga34Sc12La2N48)", "r²SCAN+rVV10": 87.3, "r²SCAN": 81.6, "PBEsol": 80.3, "LDA": 87.1, "HSE06": 78.1}, {"member": "n = 4 (Ga32Sc12La4N48)", "r²SCAN+rVV10": 74.3, "r²SCAN": 69.4, "PBEsol": 68.2, "LDA": 74.0, "HSE06": 66.6}, {"member": "n = 6 (Ga30Sc12La6N48)", "r²SCAN+rVV10": 53.0, "r²SCAN": 46.7, "PBEsol": 48.5, "LDA": 53.9, "HSE06": 42.9}, {"member": "n = 8 (Ga28Sc12La8N48)", "r²SCAN+rVV10": 37.1, "r²SCAN": 32.1, "PBEsol": 32.4, "LDA": 35.4, "HSE06": 30.5}], "agreement": {"margin": 2.0, "all methods": {"on_each_member's_sign": {"agree": 6, "disagree": 0}, "on_each_pair's_order": {"agree": 14, "disagree": 0, "too_close_to_tell": 1}}, "r²SCAN against r²SCAN+rVV10": {"on_each_member's_sign": {"agree": 6, "disagree": 0}, "on_each_pair's_order": {"agree": 14, "disagree": 0, "too_close_to_tell": 1}, "mean_difference": -5.33, "mean_absolute_difference_as_percent_of_the_mean_size": 7.2, "mean_absolute_difference_in_changes_between_members_as_percent_of_their_mean_size": 2.5}, "PBEsol against r²SCAN+rVV10": {"on_each_member's_sign": {"agree": 6, "disagree": 0}, "on_each_pair's_order": {"agree": 14, "disagree": 0, "too_close_to_tell": 1}, "mean_difference": -6.0, "mean_absolute_difference_as_percent_of_the_mean_size": 8.1, "mean_absolute_difference_in_changes_between_members_as_percent_of_their_mean_size": 4.6}, "LDA against r²SCAN+rVV10": {"on_each_member's_sign": {"agree": 6, "disagree": 0}, "on_each_pair's_order": {"agree": 14, "disagree": 0, "too_close_to_tell": 1}, "mean_difference": -0.617, "mean_absolute_difference_as_percent_of_the_mean_size": 1.2, "mean_absolute_difference_in_changes_between_members_as_percent_of_their_mean_size": 4.0}, "HSE06 against r²SCAN+rVV10": {"on_each_member's_sign": {"agree": 6, "disagree": 0}, "on_each_pair's_order": {"agree": 14, "disagree": 0, "too_close_to_tell": 1}, "mean_difference": -8.23, "mean_absolute_difference_as_percent_of_the_mean_size": 11.1, "mean_absolute_difference_in_changes_between_members_as_percent_of_their_mean_size": 5.5}}}, {"quantity": "the polarisation that reverses by the layered hexagonal structure, in μC/cm²", "methods_and_checks": ["DFT, from structures that the learned potential PET-MAD proposed. Each semilocal functional has its own relaxations, and any other method is a single point on those of r²SCAN+rVV10. The nearest checks against measurements follow, for r²SCAN+rVV10. The polarisation, against the remanent one of AlScN, AlBN, AlYN, AlGdN, GaScN and ZnMgO films: 7% off on 15 values (mark 10%); the changes are 37% off; 6 of 6 go the right way. This met our marks."], "members": [{"member": "n = 0 (Ga36Sc12N48)", "r²SCAN+rVV10": 121.4, "r²SCAN": 121.1, "PBEsol": 121.5, "LDA": 123.7}, {"member": "n = 1 (Ga35Sc12LaN48)", "r²SCAN+rVV10": 120.0, "r²SCAN": 119.8, "PBEsol": 120.0, "LDA": 122.1}, {"member": "n = 2 (Ga34Sc12La2N48)", "r²SCAN+rVV10": 117.3, "r²SCAN": 117.1, "PBEsol": 117.2, "LDA": 119.2}, {"member": "n = 4 (Ga32Sc12La4N48)", "r²SCAN+rVV10": 113.1, "r²SCAN": 113.0, "PBEsol": 112.9, "LDA": 114.8}, {"member": "n = 6 (Ga30Sc12La6N48)", "r²SCAN+rVV10": 108.5, "r²SCAN": 108.4, "PBEsol": 108.1, "LDA": 109.9}, {"member": "n = 8 (Ga28Sc12La8N48)", "r²SCAN+rVV10": 104.9, "r²SCAN": 104.7, "PBEsol": 104.4, "LDA": 106.1}], "agreement": {"margin": 0.3, "all methods": {"on_each_member's_sign": {"agree": 6, "disagree": 0}, "on_each_pair's_order": {"agree": 15, "disagree": 0}}, "r²SCAN against r²SCAN+rVV10": {"on_each_member's_sign": {"agree": 6, "disagree": 0}, "on_each_pair's_order": {"agree": 15, "disagree": 0}, "mean_difference": -0.183, "mean_absolute_difference_as_percent_of_the_mean_size": 0.2, "mean_absolute_difference_in_changes_between_members_as_percent_of_their_mean_size": 1.1}, "PBEsol against r²SCAN+rVV10": {"on_each_member's_sign": {"agree": 6, "disagree": 0}, "on_each_pair's_order": {"agree": 15, "disagree": 0}, "mean_difference": -0.183, "mean_absolute_difference_as_percent_of_the_mean_size": 0.2, "mean_absolute_difference_in_changes_between_members_as_percent_of_their_mean_size": 3.5}, "LDA against r²SCAN+rVV10": {"on_each_member's_sign": {"agree": 6, "disagree": 0}, "on_each_pair's_order": {"agree": 15, "disagree": 0}, "mean_difference": 1.77, "mean_absolute_difference_as_percent_of_the_mean_size": 1.5, "mean_absolute_difference_in_changes_between_members_as_percent_of_their_mean_size": 6.4}}}]}